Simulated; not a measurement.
{"formula": "La4IrSb", "space_group": "P2_1/m", "property": "relaxed structure and formation energy", "method": {"name": "r²SCAN", "program": "dft", "known_error": "On alloys and other crystals with few anions or none in our tests, it missed measured formation enthalpies by 0.05 eV per atom and volumes by 1.5% on average. Its competing phases and elements may have used any of our builds. Put on one zero, their energies agreed within 0.13 meV per atom in nine of ten, but about one magnetic run in fifty ended in another state."}, "notes": ["A learned potential took the relaxation's first steps, and DFT finished it. No distortion of lower symmetry was looked for, except any that an order of spins or orbitals brings, so the crystal may be unstable against one.", "The values with spin–orbit coupling rest on a further run, with no atom moved and the spins started along c. All the others leave it out.", "The hull is built from a list of measured and predicted phases of these elements, in the same method. Most of those were relaxed by a learned potential and then loosely by DFT, which in a few left the potential's cell as it was.", "In our tests the cohesive energies of 22 transition metals missed by 0.4 eV per atom on average, and a compound carries its elements' errors in proportion.", "The states at the Fermi level are averaged over about 0.1 eV.", "A label such as La1 counts that element's sites, in the structure's order.", "The formation energy is relative to double hcp La, fcc Ir and rhombohedral Sb.", "Our list of phases has no other structure of this formula, so none was compared."], "caution": "Some of these results are doubtful; see the notes after them.", "values": {"formation_energy_eV_per_atom": -0.818, "energy_above_hull_meV_per_atom": 90, "cohesive_energy_eV_per_atom": 5.05, "band_gap_eV": 0.0, "states_at_fermi_level_per_eV_per_atom": 0.84, "unenhanced_sommerfeld_coefficient_mJ_per_K2_per_mol_of_atoms": 1.98, "density_g_per_cm3": 7.34, "volume_Å3_per_atom": 32.78, "magnetic_order": "antiferromagnetic", "kind_of_order_is_decided_in_this_method": true, "net_moment_μB_per_formula_unit": 0.0, "formation_energy_with_spin_orbit_eV_per_atom": -0.813, "band_gap_with_spin_orbit_eV": 0.0, "states_at_fermi_level_with_spin_orbit_per_eV_per_atom": 0.86, "dimensions_of_bonding": 3, "is_polar": false, "nearest_neighbours_Å": {"La–Ir": 2.85, "La–Sb": 3.33}, "neighbours": {"La1": "1 Ir at 2.87 Å, 1 Sb at 3.33 Å (Ir–La–Sb 135°) and 9 La at 3.76 to 3.98 Å [2 more Ir at 3.86 Å]", "La2": "1 Ir at 2.85 Å, 4 Sb (1 at 3.37, 2 at 3.72 and 1 at 3.92 Å) and 5 La (2 at 3.82, 1 at 3.98 and 2 at 4.07 Å)", "La3": "2 Ir at 2.86 and 3.01 Å (100° apart), 2 Sb at 3.36 and 3.37 Å and 7 La at 3.46 to 3.94 Å", "Ir": "6 La at 2.85 to 3.01 Å [trigonal prism]", "Sb": "9 La at 3.33 to 3.92 Å"}, "lowest_mixture_of_other_formulas": [{"formula": "La5IrSb2", "space_group": "Pnma", "share_of_atoms": 0.667, "formation_energy_eV_per_atom": -1.095, "structure_is_from": "Alexandria"}, {"formula": "La3Ir", "space_group": "Pnma", "share_of_atoms": 0.333, "formation_energy_eV_per_atom": -0.535, "structure_is_from": "the Materials Project"}], "energy_above_that_mixture_meV_per_atom": 90}, "structure": {"cell": {"a": 6.682, "b": 7.095, "c": 8.312, "beta": 93.38}, "sites": [["La", "2e", 0.0879, 0.25, 0.0738], ["La", "2e", 0.8512, 0.25, 0.6235], ["La", "4f", 0.4017, 0.5062, 0.7833], ["Ir", "2e", 0.6859, 0.25, 0.9322], ["Sb", "2e", 0.2932, 0.25, 0.449]], "relaxed_in": "r²SCAN", "before_relaxation": {"source": "a calculated one from the Alexandria database", "space_group": "P2_1/m", "cell": {"a": 6.564, "b": 7.03, "c": 8.4, "beta": 93.26}, "sites": [["La", "2e", 0.0938, 0.25, 0.0809], ["La", "2e", 0.8454, 0.25, 0.6154], ["La", "4f", 0.3979, 0.5061, 0.7831], ["Ir", "2e", 0.6911, 0.25, 0.9315], ["Sb", "2e", 0.2963, 0.25, 0.4517]]}}, "notes_on_the_results": {"notes": ["DFT often gives a metal weak moments that the real one lacks, so this one's may not be real."]}, "run_times": {"relaxation_and_ground_state": ["The learned potential PET-MAD, first guess at the structure, which DFT may not use (12 atoms): 10 s on 4 vCPUs (Intel Xeon).", "r²SCAN single point, 2 runs (12 atoms): 29 s (90 k-points, light settings) and 2.4 min (36 k-points, spin-polarised) on 4 vCPUs (Intel Xeon).", "r²SCAN single point, 12 runs (12 atoms, spin-polarised): from 23 s to 2.3 min (both of those: 90 k-points, light settings) on 16 vCPUs, summing to 12 min.", "r²SCAN relaxation, 2 runs (12 atoms, spin-polarised): 73 s (120 k-points, 8 steps) and 8.9 min (252 k-points, 7 steps) on 16 vCPUs.", "r²SCAN single point with band energies (12 atoms, 252 k-points, bands at 198 k-points, spin-polarised): 4.0 min on 16 vCPUs (Intel Xeon).", "r²SCAN single point with density of states (12 atoms, 54 k-points, 432-point k-mesh for the density of states, spin-polarised): 64 s on 16 vCPUs (AMD EPYC).", "r²SCAN+SOC single point with density of states (12 atoms, 54 k-points, 432-point k-mesh for the density of states): 7.2 min on 16 vCPUs (Intel Xeon).", "Together these used 9.4 vCPU-hours."]}}